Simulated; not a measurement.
{"formula": "Y8C3NSe3", "space_group": "R-3m", "property": "electric field gradients and quadrupole couplings", "method": {"name": "r²SCAN", "program": "dft", "known_error": "In our tests on 74 crystals, 83 quadrupole couplings of various elements lay typically 10% from the measured ones, and within 25% four times in five, though small ones can be far off."}, "notes": ["The gradients are for atoms at rest. Vzz is the tensor's principal value of largest size. A coupling is the size of eQVzz/h, for the isotope's tabulated quadrupole moment Q (Stone, IAEA, INDC(NDS)-0833, 2021). A site's number counts its element's sites in the structure's order."], "caution": "Some of these results are doubtful; see the notes after them.", "structure": {"cell": {"a": 7.431, "c": 19.479}, "sites": [["Y", "6c", 0, 0, 0.2347], ["Y", "18h", 0.165, 0.835, 0.0986], ["C", "9d", 0.5, 0, 0.5], ["N", "3b", 0, 0, 0.5], ["Se", "9e", 0.5, 0, 0]], "relaxed_in": "r²SCAN", "starting_structure": "a calculated one from the Alexandria database"}, "values": {"sites": {"Y1": {"Vzz_1e21_V_per_m2": 1.09, "asymmetry": 0.0}, "Y2": {"Vzz_1e21_V_per_m2": 6.25, "asymmetry": 0.17}, "C": {"Vzz_1e21_V_per_m2": 0.36, "asymmetry": 0.5}, "N": {"Vzz_1e21_V_per_m2": 0.08, "asymmetry": 0.0, "Vzz_axis": "along c", "isotope": "14N", "quadrupole_coupling_size_MHz": 0.042, "highest_NQR_line_MHz": 0.031}, "Se": {"Vzz_1e21_V_per_m2": -4.19, "asymmetry": 0.49}}}, "ground_state": {"method": "r²SCAN", "program": "dft", "energy_above_hull_meV_per_atom": 31, "magnetic_order": "none"}, "notes_on_the_results": {"notes": ["By Löwdin's projections, N's p orbital along the axis of Vzz holds 1.43 electrons, and the two across it 1.42 each on average. These counts move charge from anions to cations, so they compare only between sites with like neighbours, and to about 0.03 electron. In our tests an imbalance of under 0.2 electron followed the gradient poorly.", "At Y1, Y2, C and Se, a coarser mesh of k-points may change the gradient by up to a quarter, or by 0.04 × 10²¹ V/m² where it is small."]}, "run_times": {"this_property": ["r²SCAN single point with electric field gradients, 2 runs (15 atoms): 9 s (7×7×7 k-mesh) and 14 s (9×9×9 k-mesh) on 16 vCPUs (AMD EPYC).", "r²SCAN single point (15 atoms, 7×7×7 k-mesh): 10 s on 16 vCPUs (AMD EPYC).", "Together these used 8.8 vCPU-minutes."]}}